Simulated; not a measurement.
{"formula": "TaPtTe5", "space_group": "Cmcm", "property": "optical response and colour of a metal", "method": {"name": "r²SCAN+rVV10", "program": "dft", "known_error": "In our tests on 21 metals, its reflectance near 633 nm missed the measured one by 4 percentage points in the median, but by 19 to 28 in copper, TiN and AuAl₂, and in an earlier test by 38 in VN."}, "notes": ["The spectrum is that of independent particles, without local fields or spin–orbit coupling. The free electrons' damping isn't calculated, but taken as 0.1 eV. The transitions between bands are smeared by 0.1 eV, and their lifetimes, which would smooth peaks and dips, are left out.", "A reflectance is a flat surface's at normal incidence, and the colour is that of its mirror reflection in daylight. They and ε are means over polarisations. The film is free-standing and has that mean ε, and the sunlight is AM1.5G. The sphere is far smaller than the wavelength, and a value for a range is a mean over photon energy.", "Local fields would change ε most for light polarised perpendicular to its layers.", "The lowest plasmon is taken as the first energy at which ε₁ rises through zero with an ε₂ under 2, or under 5 if that zero is sharp. The strongest peak of energy loss can lie far higher. Over 8 eV ε₁ often grazes zero, so the plasmon can be many eV wide, and another zero could have counted. Its energy hasn't been tested against measurement."], "values": {"unscreened_plasma_energy_of_free_electrons_eV": 3.06, "least_unscreened_plasma_energy_over_polarisations_eV": 0.91, "polarisation_of_plasmon_and_onset": "along a", "lowest_plasmon_eV": 18.36, "interband_onset_eV": null, "reflectance_percent": {"450 nm": 40, "550 nm": 43, "633 nm": 44, "650 nm": 44}, "permittivity_at_633_nm": {"ε1": 4.4, "ε2": 12}, "interband_ε2": {"0.5 eV": 29, "0.75 eV": 24, "1 eV": 21, "1.25 eV": 22, "1.5 eV": 15, "2 eV": 12, "3 eV": 11, "5 eV": 8.9}, "colour_CIELAB": {"L*": 71, "a*": -1, "b*": 3, "C*": 3}, "sunlight_absorbed_by_an_opaque_piece_percent": 53, "daylight_through_a_10_nm_film_percent": 35, "width_of_hyperbolic_range_eV": 0.45, "absorption_of_a_small_sphere_in_water_um2_per_um3": {"400 to 700 nm": 14, "700 to 1350 nm": 5.5}, "mean_interband_ε2_from_800_to_2500_nm": 22}, "structure": {"cell": {"a": 3.746, "b": 13.607, "c": 15.502}, "sites": [["Pt", "4a", 0, 0, 0], ["Ta", "4c", 0, 0.4898, 0.25], ["Te", "4c", 0, 0.8334, 0.25], ["Te", "8f", 0, 0.0999, 0.1483], ["Te", "8f", 0, 0.3918, 0.0806]], "relaxed_in": "r²SCAN+rVV10", "starting_structure": "a calculated one from the Materials Project"}, "ground_state": {"method": "r²SCAN+rVV10", "program": "dft", "energy_above_hull_meV_per_atom": 0, "magnetic_order": "none"}, "notes_on_the_results": {"notes": ["The free electrons' plasma energy is 3.06 eV (4.2 along a, 0.9 along b and 3.1 along c). The plasmon is given for light polarised along a, where the crystal conducts best. That polarisation's ε₁ first rises through zero at 1.12 eV, but with an ε₂ of 14 that is too damped to count as a plasmon. The lowest zero that is sharp, or has little loss, is the plasmon at 18.36 eV.", "For light polarised along a, the ε₂ of the transitions between bands is already over 1 at 0.3 eV, the lowest energy that is looked at, so no onset is given. A clear window, in which it stays under 1 just above the plasmon, is looked for only where the plasmon lies under 5 eV.", "At 633 nm, by axis, ε is 5.5 + 17i along a, 10 + 6.7i along b and −2.8 + 13i along c. Depending on the polarisation, it reflects 46% along a, 33% along b and 51% along c, a contrast of 18 points.", "The absorption of a small sphere of it in water has no strong, clear peak between 0.5 and 5 eV, but rises to 51 μm² per μm³ by 5 eV. The sphere's plasmon needs ε₁ near −3.5 and a small ε₂.", "From 0.3 eV, the lowest energy that is looked at, to 0.75 eV the crystal is hyperbolic: ε₁ is negative for one polarisation and positive for another, and in both larger in size than ε₂. The loss matters least at 0.56 eV, where ε is −52 + 33i along a, 13 + 7.6i along b and 8.2 + 55i along c. Its upper end is set by the negative ε₁, and just beyond it ε is −19 + 19i along a."]}, "run_times": {"this_property": ["r²SCAN+rVV10 single point with independent-particle optics (14 atoms, 225 k-points, 128 empty bands): 72 min on 16 vCPUs (AMD EPYC)."]}}